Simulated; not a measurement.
{"formula": "Ca2MgZnBi4", "space_group": "I-4m2", "property": "vacancy", "of": {"defect": "Mg vacancy", "charge": 0}, "method": {"name": "r²SCAN+rVV10 supercell, relaxed in a fixed cell", "program": "dft", "known_error": "In 25 pure metals the vacancy's energy was 0.3 eV from the measured one on average and up to 1.1 eV off; no alloy or metallic compound was checked, and of magnetic compounds only two oxides, whose O vacancies were 0.3 and 0.9 eV too high."}, "notes": ["It is in a supercell of 48 atoms that repeats every 10.0 Å.", "Its cell was run without spin, so no moment was looked for.", "In the compound the chemical potential of Mg is at most its element's, and wherever it is lower, the vacancy costs less by as much.", "The values leave out spin–orbit coupling."], "caution": "Some of these results are doubtful; see the notes after them.", "values": {"formation_energy_with_its_atom_put_in_its_element_eV": 1.06, "the_same_with_no_atom_moved_eV": 1.6, "element_as": "hcp Mg (space group P6_3/mmc)", "change_of_net_moment_muB": null}, "structure": {"cell": {"a": 4.482, "c": 22.491}, "sites": [["Ca", "4e", 0, 0, 0.1128], ["Mg", "2c", 0, 0.5, 0.25], ["Zn", "2d", 0, 0.5, 0.75], ["Bi", "4e", 0, 0, 0.3329], ["Bi", "4f", 0, 0.5, 0.5011]], "relaxed_in": "r²SCAN+rVV10", "starting_structure": "a calculated one from the Open Quantum Materials Database"}, "ground_state": {"method": "r²SCAN+rVV10", "program": "dft", "energy_above_hull_meV_per_atom": 35, "magnetic_order": "none"}, "notes_on_the_results": {"notes": ["Relaxing moves the nearest atoms: 4 Bi by 0.06 Å inwards on average; 4 Zn by 0.09 Å inwards.", "One Bi lies 8.5 Å away, about as far as the supercell reaches, yet its bond to one Ca, which is 5.9 Å from the defect, goes from 3.43 to 3.54 Å. So the distortion may be that of the defect and its copies together, and a lone one's may differ. A learned potential (PET-OMat) gave DFT its first guess, and found no other low minimum by pushing the atoms around this vacancy."]}, "run_times": {"this_property": ["The learned potential PET-OMat, relaxations of a supercell with a vacancy (47 atoms, 1 defect position): 32 s on 16 vCPUs (AMD EPYC).", "r²SCAN+rVV10 relaxation in a fixed cell, 2 runs (12 k-points): 85 s (48 atoms, 6 steps) and 4.4 min (47 atoms, 10 steps) on 16 vCPUs (Intel Xeon).", "r²SCAN+rVV10 single point, 4 runs: from 21 s (47 atoms, 12 k-points) to 11 min (48 atoms, 120 k-points) on 16 vCPUs, summing to 17 min.", "r²SCAN+rVV10 single point (8 atoms, 72 k-points): 22 s on 4 vCPUs (Intel Xeon).", "Together these used 6.3 vCPU-hours.", "Its runs, timed or not, include those on the perfect crystal, but not any shared ones behind its element's energy."]}}